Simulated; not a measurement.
{"formula": "InZr3S6", "space_group": "P2_1/m", "property": "magnetic ground state among collinear orders", "method": {"name": "r²SCAN", "program": "dft", "known_error": "On metals with no moment on V to Ni or in an f shell in our tests, it told rightly whether a magnet has a net moment or is an antiferromagnet in 4 of 7, gave moments to 7 of 18 that have no magnetic order, and made weak magnets' moments several times too large. Its competing phases and elements may have used any of our builds. Put on one zero, their energies agreed within 0.13 meV per atom in nine of ten, but about one magnetic run in fifty ended in another state."}, "notes": ["The moments are spins alone, and a site's is that within a sphere whose radius is about 0.4 of its atom's shortest bond.", "A label such as Zr2 counts that element's sites, in the structure's order."], "caution": "Some of these results are doubtful; see the notes after them.", "structure": {"cell": {"a": 11.083, "b": 3.692, "c": 11.107, "beta": 107.79}, "sites": [["In", "2e", 0.0513, 0.25, 0.1844], ["Zr", "2e", 0.1475, 0.25, 0.5867], ["Zr", "2e", 0.4586, 0.25, 0.3478], ["Zr", "2e", 0.6699, 0.25, 0.9925], ["S", "2e", 0.1693, 0.25, 0.9813], ["S", "2e", 0.3739, 0.25, 0.543], ["S", "2e", 0.4991, 0.25, 0.123], ["S", "2e", 0.6952, 0.25, 0.7561], ["S", "2e", 0.7986, 0.25, 0.2507], ["S", "2e", 0.9172, 0.25, 0.5857]], "relaxed_in": "r²SCAN", "starting_structure": "a calculated one from the Alexandria database"}, "values": {"magnetic_order": "antiferromagnetic", "kind_of_order_is_decided_in_this_method": false, "net_moment_μB_per_formula_unit": 0.0, "site_moments_μB": {"Zr2": [0.1, -0.1]}, "list_of_orders": [{"order": "parallel spins", "energy_meV_per_magnetic_atom": 0}, {"order": "the ground state's order (spins opposed in all of the Zr2–Zr2 pairs at 8.27 Å)", "energy_meV_per_magnetic_atom": 0.1}, {"order": "no moments", "energy_meV_per_magnetic_atom": 1.1}]}, "ground_state": {"method": "r²SCAN", "program": "dft", "energy_above_hull_meV_per_atom": 76}, "notes_on_the_results": {"notes": ["By their coarse meshes of k-points, the list's energies can be several meV off.", "The magnetic order is undecided, since the lowest states are too close to rank with confidence. The values are for one of them. Spins are parallel out to 7.38 Å, and opposed in all of the Zr2–Zr2 pairs at 8.26 Å and in half at 9.77 Å. The spins form (001) layers 3.2 to 7.4 Å apart, two up and two down. DFT often gives a metal weak moments that the real one lacks, so this one's may not be real.", "This is the lowest state found from ten collinear starts. The list's distances and energies, per magnetic atom, are from rougher runs with fewer k-points, on the structure relaxed from parallel spins. With the two compared states relaxed and with the full k-points, this state lies 0.5 meV per magnetic atom below the state without moments. The atoms that count as magnetic here are 1/3 of the Zr."]}}